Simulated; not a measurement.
{"film": "amorphous In–Ga–Zn oxide (In:Ga:Zn = 5:1:6)", "defect": "one H in an oxygen vacancy", "method": "Plane-wave PAW DFT in VASP 6.6.1, with the potentials In_d, Ga_d_GW, Zn, O and H, at 450 eV, in a periodic amorphous cell of about 72 metal atoms, made self-consistent at the one k-point (¼, ¼, ¼). Each run begins with a rough one in PBEsol, which in a charged cell gives a BRMIX warning, as it starts from neutral atoms. Every run is a single point at a structure that r²SCAN relaxed in our DFT code, in a cell that a learned potential had quenched. A defect's structure is a minimum from a search about one site. It needn't be the lowest there, nor its charge the stable one. The cell has one defect for about 100 O, and a uniform background cancels any charge. Its O are matched to the perfect film's by the least movement, which also names any vacant site, and a distance from the defect is from the nearest of that site and its H. r²SCAN and LAK are meta-GGAs, and HSE06 is a screened hybrid. A quadrupole coupling, as NMR sees it, is C_Q = eQV_zz/h, where V_zz is the largest principal value in size of the electric field gradient at the nucleus, with the atoms at rest and no spin. η is that tensor's asymmetry, from 0 to 1, and near 1 the sign of C_Q means little. Q is 2.85783 for ²H, −25.58 for ¹⁷O, 772 for ¹¹⁵In, 107 for ⁷¹Ga and 122 for ⁶⁷Zn, in mb (Pyykkö, Mol. Phys. 116, 1328, 2018), the last good to 8%. The cores are frozen, so their polarisation is left out. The atoms described are any H, any hydroxyl's O, the nearest metal to any H on metal and, where electrons are trapped, the nearby metal or pair of metals whose spheres gain most s electrons in r²SCAN. Beside an H, those must also match the metals that hold the electrons in our DFT code. If that leaves no O or no metal, the most changed one is added, which is that within 4 Å whose 1s level the defect moves most, up or down. In, Ga and Zn count as bonded to O within 2.65, 2.35 and 2.5 Å, and to H within 2.45, 2.2 and 2.25, and H to O within 1.3.", "film's_making": "The film is modelled by 7 cubic, periodic and stoichiometric cells of 162 atoms, with no surface and no hydrogen of their own. A learned potential cooled each from a melt, at 10 K/ps from 1,900 to 700 K, at no pressure. 1 more of this film's cells was dropped for beginning to crystallise. r²SCAN relaxed the cells to zero pressure, though a cube keeps a shear stress of about 1 GPa, and aged them: it put a vacancy (neutral, and +2) or a proton at each O, or a hydride beside each metal atom, relaxed, undid that and relaxed again, and kept any form that was over 0.04 eV lower with no O–O or metal–metal bond. A wider search can still find lower ones. A sputtered or ALD film isn't made so, and its structure may differ.", "known_errors": "Against PySCF's r²SCAN with all electrons in 11 small molecules, the gradients at In, Ga and Zn were on average 10 to 12% too small with the usual potentials, and 2 to 4% with semicore ones, which free the next s and p shells. With either they were about 4% too small at O, and 3% too large at H. In four cells of amorphous InGaZnO₄, semicore potentials raised In's by 10%, Ga's by 9% and Zn's by 4%. No value here is corrected for that. In five defects' cells with the usual potentials, a cutoff of 600 eV or four k-points moved an element's in r²SCAN by under 1% on average. No larger cell was tried, and no second code has repeated a film.", "lab_check": "Against seven measured couplings of Zn, Ga and O in crystalline oxides and hydroxides, r²SCAN's median miss was 20%, which misses our bar of 15%, LAK's 20% and HSE06's 18%. r²SCAN's were 20 to 26% too small at three Ga, 43% at the one Zn, and up to 17% too large at three O. With semicore potentials, which we tried afterwards, its median miss was 18%. We found none at In or H, or in a film.", "series": "Quadrupole couplings: single H atoms in oxygen vacancies in amorphous In–Ga–Zn oxide (In:Ga:Zn = 5:1:6)", "cell": {"name": "cell 1, site 138", "atoms_with_no_defect": "In30 Ga6 Zn36 O90", "side_Å": 12.66, "film's_density_g/cm³": 6.14}, "charge": "−1", "hydrogen_is": "H on metal", "metals_about_the_vacant_site_in_the_perfect_film": "InGaZn", "atoms_within_4_Å_of_the_defect_or_described_below,_by_their_numbers_in_this_cell,_xyz_in_Å": "the vacant site: 0.28 -0.05 0.26; H 161: 0.00 0.00 0.00; Ga 30: 0.45 0.71 -1.38; Zn 37: -1.55 -1.02 0.27; O 106: 0.61 0.65 2.83; O 156: -0.89 0.10 -2.56; In 14: 2.39 0.70 1.80; O 124: 2.26 0.94 -1.57; O 160: 0.09 2.57 -1.29; O 123: 3.00 -0.96 0.72; In 1: 1.65 -2.40 1.48; O 105: -2.98 0.12 -0.34; O 93: -1.27 -2.57 -0.88; Zn 38: -0.44 -0.95 3.07; O 84: -1.99 -1.63 2.06; O 154: 1.97 2.69 1.55; Zn 53: -1.36 -1.86 -2.67; Zn 48: -2.81 1.01 -2.01; Zn 44: -1.67 3.29 -0.18; In 21: 3.66 -0.74 -1.32; O 158: 2.15 -2.01 -2.51; In 20: 1.74 3.63 -0.30", "about_this_form": ["A wider search in r²SCAN has since found a lower form at this site and charge.", "In r²SCAN this form's highest filled level lies over the conduction edge or within 0.3 eV of it, so in a larger cell the band may take its electrons.", "Its H is bonded as at charge +1, and metals nearby trap the two further electrons. Except in Ga-rich films with no In, such forms nearly always lie over their site's form at +1 in HSE06, even with the Fermi level at the conduction edge.", "The film doesn't go back once this defect is undone, so its changes include a lasting rearrangement."], "nuclei": [{"nucleus": "²H of atom 161", "is": "an H on metal", "neighbours_(and_how_many_O_each_metal_has)": "Ga at 1.62 Å (3 O), Zn at 1.88 Å (3 O); nearest O at 2.71 and 2.88 Å", "C_Q_MHz": {"r²SCAN": 0.067, "LAK": 0.069, "HSE06": 0.068}, "η": {"r²SCAN": 0.28, "LAK": 0.28, "HSE06": 0.28}}, {"nucleus": "¹⁷O of atom 93", "is": "the most changed O within 4 Å", "neighbours_(and_how_many_O_each_metal_has)": "Zn at 1.93 Å (4 O), Zn at 1.95 Å (3 O), In at 2.06 Å (4 O)", "from_the_defect_Å": 3.0, "in_the_perfect_film": "Zn at 1.92 Å (4 O), Zn at 2.00 Å (4 O), In at 2.04 Å (4 O)", "moved_from_there_Å": 0.15, "in_the_perfect_film_in_r²SCAN": {"C_Q_MHz": -2.35, "η": 0.93}, "C_Q_MHz": {"r²SCAN": 2.92, "LAK": 2.66, "HSE06": 3.07}, "η": {"r²SCAN": 0.83, "LAK": 0.85, "HSE06": 0.86}}, {"nucleus": "⁷¹Ga of atom 30", "is": "the nearest metal to an H on metal", "neighbours": "O at 1.83, 1.89 and 1.89 Å; H at 1.62 Å; nearest metal Zn at 3.13 Å", "from_the_defect_Å": 1.62, "in_the_perfect_film": "O at 1.81, 1.85, 1.88 and 1.90 Å; nearest metal Zn at 3.08 Å", "moved_from_there_Å": 0.03, "in_the_perfect_film_in_r²SCAN": {"C_Q_MHz": 19.8, "η": 0.3}, "C_Q_MHz": {"r²SCAN": 17.8, "LAK": 17.7, "HSE06": -18.7}, "η": {"r²SCAN": 0.98, "LAK": 0.99, "HSE06": 0.97}}, {"nucleus": "¹¹⁵In of atom 1", "is": "a metal with a share of the trapped electrons", "neighbours": "O at 2.12, 2.14 and 2.25 Å; nearest metal In at 2.98 Å", "from_the_defect_Å": 2.99, "in_the_perfect_film": "O at 2.10, 2.16, 2.17, 2.21, 2.29 and 2.37 Å; nearest metal Zn at 2.91 Å", "moved_from_there_Å": 1.75, "s_electrons_gained_in_r²SCAN": 0.26, "in_the_perfect_film_in_r²SCAN": {"C_Q_MHz": -151, "η": 0.56}, "C_Q_MHz": {"r²SCAN": 237, "LAK": 244, "HSE06": 255}, "η": {"r²SCAN": 0.5, "LAK": 0.35, "HSE06": 0.42}}], "other_atoms_within_4_Å": {"columns": "the atom (and its neighbours), its distance from the defect in Å, C_Q in MHz in the perfect film in r²SCAN, the same here in r²SCAN, LAK and HSE06, and η here in r²SCAN", "rows": ["Zn 37 (3 O and 1 H, was 4 O) 1.88 -7.7 24.9 25.2 25.3 0.11", "O 106 (In2Zn) 2.69 4.45 5.32 4.88 5.59 0.28", "O 156 (GaZn3) 2.71 -3.24 -3.23 -3.16 -3.34 0.43", "In 14 (4 O, was 5 O) 2.72 -238 -268 -264 -283 0.84", "O 124 (InGaZn) 2.87 3.67 -4.18 -4.01 -4.30 0.94", "O 160 (InGa2Zn) 2.88 2.67 2.87 2.75 3.00 0.43", "O 123 (In3, was In4) 2.91 3.68 3.30 3.03 3.53 0.56", "O 105 (InZn3) 3.00 1.40 1.53 1.40 1.62 0.40", "Zn 38 (3 O) 3.04 50.1 33.6 33.7 33.7 0.35", "O 84 (Zn4) 3.30 -2.80 2.12 1.98 2.19 0.87", "O 154 (In4) 3.48 3.53 4.52 4.23 4.72 0.35", "Zn 53 (4 O) 3.53 16.9 14.6 14.8 14.7 0.42", "Zn 48 (4 O) 3.60 -22.9 25.3 25.8 25.9 0.81", "Zn 44 (4 O) 3.69 36.7 37.5 38.2 38.2 0.47", "In 21 (6 O) 3.80 -203 -123 -123 -130 0.04", "O 158 (In2Ga) 3.86 4.66 4.73 4.39 4.99 0.64", "In 20 (5 O) 4.00 331 298 297 314 0.87"]}, "run_times": ["r²SCAN ground state, with core levels and field gradients, in VASP, 2 runs (162 atoms): 591 to 756 s each on 16 vCPUs (AMD EPYC).", "LAK ground state, with core levels and field gradients, in VASP (162 atoms): 673 s on 16 vCPUs (Intel Xeon).", "HSE06 ground state, with core levels and field gradients, in VASP (162 atoms): 3,387 s on 16 vCPUs (Intel Xeon)."]}